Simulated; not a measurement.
{"title": "First ligand exchange, on Si(100)-(2×1), with one OH and one H on each dimer, and every OH on the same side of the row: SiCl₄ binds at O–H and loses Cl as HCl", "sort": "first ligand exchange", "process": "Steps of this sort occur in a precursor's half-cycle of atomic layer deposition. These molecules and this surface are one of many combinations that were calculated for comparison, and need not be a working process.", "equation": "O–H* + SiCl₄ → O–SiCl₃* + HCl", "notation": "A star marks what is bound to the surface.", "surface": "Si(100)-(2×1), with one OH and one H on each dimer, and every OH on the same side of the row", "molecules": ["SiCl₄, silicon tetrachloride", "HCl, hydrogen chloride"], "series": [{"series": "on several surfaces: SiCl₄ binds at X–H and loses Cl as HCl", "what_changes": "the surface", "here": "Si(100)-(2×1), with one OH and one H on each dimer, and every OH on the same side of the row"}, {"series": "on Si(100)-(2×1), with one OH and one H on each dimer, and every OH on the same side of the row: MCl₄ binds at O–H and loses Cl as HCl", "what_changes": "the central atom M", "here": "Si"}, {"series": "on Si(100)-(2×1), with one OH and one H on each dimer, and every OH on the same side of the row: a precursor of Si binds at O–H and loses Cl as HCl", "what_changes": "the rest of the precursor", "here": "SiCl₄"}, {"series": "on Si(100)-(2×1), with one OH and one H on each dimer, and every OH on the same side of the row: SiCl₄ loses one Cl after another, the first as it arrives from the gas", "what_changes": "the number of ligands already lost", "here": 0}], "method": {"slab": "The slab was cut from the bulk crystal, with 7 atomic layers and an H-capped back. The lowest 2 layers and their H are held. The best arrangements from annealing with the learned potential PET-MAD-S were at most 0.01 eV lower in DFT. The cell has r²SCAN+rVV10's own lattice constants. For this record DFT relaxed all but the 32 held atoms of the slab's 84 (Si₅₆H₂₄O₄), in a periodic cell of 10.87 by 10.87 Å at 90° (1.18 nm²) that is 27.5 Å high. Any DFT that went into making the slab beforehand, as for its lattice constants, was done in our DFT code, another plane-wave PAW code.", "dft": "Plane-wave PAW DFT in VASP 6.6.1, with a cutoff of 500 eV, a 2×2 mesh of k-points shifted from Γ by 0.5 and 0.5 of a step, Gaussian smearing of 0.01 eV and a dipole correction. Each gas is one molecule in a box, at the same cutoff. The PAW datasets are VASP's Cl_h, H_GW, O_GW_new and Si, whose projectors are applied in real space on slabs. Structures were converged on r²SCAN+rVV10's own forces, to 0.03 eV/Å unless a doubt says otherwise, by our optimiser, in which a learned potential only chooses the next point. Each energy is then a single point from a fresh start, with its total moment held at a whole number. Where a closed shell on a slab had orbitals that polarise easily, or a narrow gap, a start with opposed moments was tried too, and a triplet if that won, if the gap was narrow or, in r²SCAN+rVV10, if one atom had filled and empty levels close together. A molecule with a small gap was tried at other total moments. Other methods began from r²SCAN+rVV10's moments, and on a slab kept an open shell's total. The lowest state is given, and that search can miss a lower one. The values in HSE06-D3(BJ), rev-vdW-DF2 and RPBE are such single points on r²SCAN+rVV10's structures, and not those methods' own minima or saddles. RPBE has no dispersion term, so can put a state that dispersion binds, as it does a large adsorbed molecule, far too high. Short launches in RPBE start each run, seed its spins, and print the charges of r²SCAN+rVV10's orbitals, which they then hold still. Their energies and forces, of which VASP can warn, aren't used.", "search": "Paths were searched with the potential PET-MAD (PET-MAD-S 1.6, learned from r²SCAN without spin), with D3(BJ) added. From 2 choices of reacting atoms it relaxed 224 poses with the bonds half made, tried to climb from 32 of them to saddles, and drove the bonds from 20 other starts, and found 47 paths, repeats included. A second learned potential made 157 further searches for saddles and relaxed 200 poses of the adsorbed gas. 7 of the lowest paths were then tried in DFT. The record gives one that runs downhill from the gas if there is one, and otherwise the lowest, preferring those without side reactions. Each saddle has a negative curvature in DFT, and was followed down on both sides. A lower path, or another reaction altogether, may exist. Any barrier between the gas and the path's start wasn't searched for in DFT.", "clusters": "A value “on a cluster” is the slab's in HSE06-D3(BJ), plus the named method's less HSE06-D3(BJ)'s on H4Cl4OSi2, which is cut from each structure around the reacting atoms, with H on its 3 cut bonds. A gas is its own cluster. Those runs are PySCF's, all-electron and scalar-relativistic (X2C), with density fitting and no counterpoise correction. The functionals are in x2c-TZVPPall with added diffuse functions, and the VV10 and rVV10 terms are evaluated on densities that were converged without them. CCSD(T) is on restricted Hartree–Fock orbitals in x2c-TZVPPall, with a frozen core, and without the empty natural orbitals that MP2 and HSE06 hardly fill. MP2 adds those orbitals and the step to x2c-QZVPPall with diffuse functions, without extrapolating. Whatever the cluster leaves out, such as most of a molecule's binding by dispersion, stays the hybrid's. As a test of the cut, the change from r²SCAN+rVV10 to HSE06-D3(BJ) in the barrier differs by 0.04 eV between cluster and slab, or 7% of that value. In six other cases, ωB97M-V's values on a cluster lay a mean 0.07 eV (6%) from its values on the whole slab in our DFT code, mostly binding more, and 0.19 eV (25%) for one adsorption.", "zero_point_terms": "They are harmonic, from the vibrations of 8 atoms at and around the reacting bonds, with all the others held. Each is for r²SCAN+rVV10's own states, and needn't suit a method whose value is between others. DFT's are from central differences of 0.03 Å, which soften the turning of an X–H, so that a free H₂'s or HF's reads up to about 200i cm⁻¹. "}, "known_errors": ["This sort of step missed our check against measurements. Against 4 measured apparent activation energies, of silanes with silica's OH and of water with Al–CH₃, with zero-point terms added, r²SCAN+rVV10 was off by 0.27 eV on average (31% of their mean size), and too low in 2. On the same structures the error was 0.26 eV (30%) in HSE06-D3(BJ), 0.28 eV (33%) in rev-vdW-DF2, 0.48 eV (56%) in RPBE. Of 5 differences over 0.3 eV between those cases, r²SCAN+rVV10 had the right sign in 3, and was off by 0.45 eV (55%) on average. One reference was measured in supercritical CO₂, and one is our slope through two measured rates. No barrier of a metal precursor, or on a nitride, was checked. As a rough test of energies, one molecule's ligand exchanges in r²SCAN+rVV10 released this share of a whole cycle's measured heat, which includes the film's condensation: 72% for Al₂O₃. These checks, and any counts of repeated searches, are from calculations in our DFT code, another code. On our DFT code's structures for 81 cases, VASP's barriers and energies differed from that code's by a mean 0.016 eV in r²SCAN+rVV10 (1.4% of their mean size), by 0.009 eV or less in HSE06-D3(BJ) and RPBE (under 1%), and by 0.031 eV in rev-vdW-DF2 (3%). In the 38 quickest of 64 cases that were repeated whole, r²SCAN+rVV10's values differed by a median 0.013 eV (1%). But three of those searches ended with another path or site, and had values up to fourfold, or 1.5 eV, apart.", "In 97 random steps of this kind, searched with one potential, a second search with twice the tries found a path more than 0.1 eV lower, or one with no barrier, in 16, where barriers averaged 0.9 eV. Three slower ones hadn't ended, and neither search can find a mechanism that wasn't among its routes.", "In our DFT code, a finer k-mesh moved barriers and reaction energies by under 0.01 eV on average (under 1%), and by 0.17 eV at most.", "Energies are electronic ones, extrapolated to no smearing, with no zero-point, thermal or entropy terms and no spin–orbit coupling. They hold for this slab and coverage, and the slab's size wasn't varied for this case."], "reacting_bonds": {"site_and_mechanism": "at an OH bonded to one Si, with that group's own hydrogen", "bonds_to_form": ["H84–Cl87", "Si85–O83"], "bonds_to_break": ["O83–H84", "Si85–Cl87"]}, "outcome": "One saddle was found on the path.", "values": [{"quantity": "barrier", "definition": "The energy of the saddle less that of the adsorbed complex. The path itself starts 0.36 eV above the latter, and no barrier between those two was calculated.", "eV": {"r²SCAN+rVV10": 0.57, "CCSD(T) on a cluster": 0.64, "HSE06-D3(BJ)": 0.56, "rev-vdW-DF2": 0.51, "RPBE": 1.08, "ωB97M-V on a cluster": 0.58}, "agreement": "The slab's 3 methods with dispersion span 0.06 eV, or 11% of r²SCAN+rVV10's value.", "zero_point_term_to_add_eV": {"r²SCAN+rVV10": -0.02}}, {"quantity": "saddle's energy from the gas", "definition": "The energy of the saddle less that of the reactants apart. It's negative where the saddle lies below the gas's level.", "eV": {"r²SCAN+rVV10": 0.2, "CCSD(T) on a cluster": 0.23, "HSE06-D3(BJ)": 0.13, "rev-vdW-DF2": 0.15, "RPBE": 1.32, "ωB97M-V on a cluster": 0.16}, "agreement": "The slab's 3 methods with dispersion agree on the sign, and span 0.07 eV, or 35% of r²SCAN+rVV10's value. RPBE, without dispersion, has the same sign as r²SCAN+rVV10.", "zero_point_term_to_add_eV": {"r²SCAN+rVV10": 0.0}}, {"quantity": "reverse barrier", "definition": "The energy of the saddle less that of the path's end.", "eV": {"r²SCAN+rVV10": 0.97, "CCSD(T) on a cluster": 1.14, "HSE06-D3(BJ)": 0.97, "rev-vdW-DF2": 0.87, "RPBE": 0.89, "ωB97M-V on a cluster": 1.02}, "agreement": "The slab's 3 methods with dispersion span 0.10 eV, or 10% of r²SCAN+rVV10's value.", "zero_point_term_to_add_eV": {"r²SCAN+rVV10": 0.05}}, {"quantity": "largest rise", "definition": "Each method's own largest rise from one state to a later one, between the reactants and the products, among the states that it calculated. In r²SCAN+rVV10 it's from the adsorbed complex to the saddle.", "eV": {"r²SCAN+rVV10": 0.57, "CCSD(T) on a cluster": 0.64, "HSE06-D3(BJ)": 0.56, "rev-vdW-DF2": 0.51, "RPBE": 1.32, "ωB97M-V on a cluster": 0.58}, "agreement": "The slab's 3 methods with dispersion span 0.06 eV, or 11% of r²SCAN+rVV10's value.", "zero_point_term_to_add_eV": {"r²SCAN+rVV10": -0.02}}, {"quantity": "adsorption energy", "definition": "The energy of the adsorbed complex less that of the reactants apart. It's negative where the gas binds, before it reacts. Only places near the reacting sites were searched.", "eV": {"r²SCAN+rVV10": -0.37, "CCSD(T) on a cluster": -0.41, "HSE06-D3(BJ)": -0.42, "rev-vdW-DF2": -0.36, "RPBE": 0.25, "ωB97M-V on a cluster": -0.43}, "agreement": "The slab's 3 methods with dispersion agree on the sign, and span 0.06 eV, or 16% of r²SCAN+rVV10's value. RPBE, without dispersion, has the opposite sign to r²SCAN+rVV10.", "zero_point_term_to_add_eV": {"r²SCAN+rVV10": 0.02}}, {"quantity": "reaction energy", "definition": "The energy of the products apart less that of the reactants apart. It's negative where the step releases energy. The surface after was relaxed from this path's end, and may not be in its lowest form.", "eV": {"r²SCAN+rVV10": -0.56, "CCSD(T) on a cluster": -0.74, "HSE06-D3(BJ)": -0.64, "rev-vdW-DF2": -0.52, "RPBE": 0.05, "ωB97M-V on a cluster": -0.69}, "agreement": "The slab's 3 methods with dispersion agree on the sign, and span 0.12 eV, or 21% of r²SCAN+rVV10's value. RPBE, without dispersion, has the opposite sign to r²SCAN+rVV10.", "zero_point_term_to_add_eV": {"r²SCAN+rVV10": -0.09}}, {"quantity": "reaction energy before anything leaves", "definition": "The energy of the path's end less that of the reactants apart.", "eV": {"r²SCAN+rVV10": -0.77, "CCSD(T) on a cluster": -0.91, "HSE06-D3(BJ)": -0.84, "rev-vdW-DF2": -0.72, "RPBE": 0.44, "ωB97M-V on a cluster": -0.87}, "agreement": "The slab's 3 methods with dispersion agree on the sign, and span 0.12 eV, or 16% of r²SCAN+rVV10's value. RPBE, without dispersion, has the opposite sign to r²SCAN+rVV10.", "zero_point_term_to_add_eV": {"r²SCAN+rVV10": -0.04}}, {"quantity": "desorption energy of what leaves", "definition": "The energy of the products apart less that of the path's end. It includes the surface's relaxation afterwards, and no barrier to it was searched for.", "eV": {"r²SCAN+rVV10": 0.21, "CCSD(T) on a cluster": 0.16, "HSE06-D3(BJ)": 0.2, "rev-vdW-DF2": 0.2, "RPBE": -0.39, "ωB97M-V on a cluster": 0.18}, "agreement": "The slab's 3 methods with dispersion agree on the sign, and span 0.01 eV, or 5% of r²SCAN+rVV10's value. RPBE, without dispersion, has the opposite sign to r²SCAN+rVV10.", "zero_point_term_to_add_eV": {"r²SCAN+rVV10": -0.05}}], "rate_constants": {"about": "log₁₀ of rates in s⁻¹ over one saddle at one site, by harmonic transition-state theory. Each takes its method's energies, and r²SCAN+rVV10's quantum vibrations of the atoms that the zero-point terms cover, with those under 50 cm⁻¹ raised to that. The spread is that of the methods with dispersion. It isn't the whole error, since tunnelling, other paths, anharmonic motion and the other atoms' entropy are left out. None is given where a barrier is too low for the theory, or from a molecule that the method binds by under 3kT. They haven't been checked against measurements, and aren't rates of growth or etching.", "tables": [{"of": "From the gas over the saddle. It's for a free site and an ideal gas at 1 Torr, and holds while adsorbed molecules mostly desorb again. None is given where they would mostly fill the site.", "rates": [{"celsius": 100, "log10_per_second": {"r²SCAN+rVV10": -2.8, "CCSD(T) on a cluster": -3.2, "HSE06-D3(BJ)": -1.8, "rev-vdW-DF2": -2.1, "RPBE": -17.9, "ωB97M-V on a cluster": -2.1}, "spread_in_decades": 1.4}, {"celsius": 200, "log10_per_second": {"r²SCAN+rVV10": -2.1, "CCSD(T) on a cluster": -2.4, "HSE06-D3(BJ)": -1.3, "rev-vdW-DF2": -1.5, "RPBE": -14.0, "ωB97M-V on a cluster": -1.6}, "spread_in_decades": 1.1}, {"celsius": 300, "log10_per_second": {"r²SCAN+rVV10": -1.6, "CCSD(T) on a cluster": -1.9, "HSE06-D3(BJ)": -1.0, "rev-vdW-DF2": -1.1, "RPBE": -11.5, "ωB97M-V on a cluster": -1.2}, "spread_in_decades": 0.9}, {"celsius": 400, "log10_per_second": {"r²SCAN+rVV10": -1.2, "CCSD(T) on a cluster": -1.5, "HSE06-D3(BJ)": -0.7, "rev-vdW-DF2": -0.8, "RPBE": -9.6, "ωB97M-V on a cluster": -0.9}, "spread_in_decades": 0.8}]}, {"of": "From the adsorbed complex over the saddle. The molecule can desorb instead, so this doesn't rank gases by how readily they react.", "rates": [{"celsius": 100, "log10_per_second": {"r²SCAN+rVV10": 4.3, "CCSD(T) on a cluster": 3.3, "HSE06-D3(BJ)": 4.5, "rev-vdW-DF2": 5.2, "RPBE": null, "ωB97M-V on a cluster": 4.1}, "spread_in_decades": 1.9}, {"celsius": 200, "log10_per_second": {"r²SCAN+rVV10": 5.8, "CCSD(T) on a cluster": 5.0, "HSE06-D3(BJ)": 6.0, "rev-vdW-DF2": 6.5, "RPBE": null, "ωB97M-V on a cluster": 5.7}, "spread_in_decades": 1.5}, {"celsius": 300, "log10_per_second": {"r²SCAN+rVV10": 6.8, "CCSD(T) on a cluster": 6.2, "HSE06-D3(BJ)": 6.9, "rev-vdW-DF2": 7.4, "RPBE": null, "ωB97M-V on a cluster": 6.7}, "spread_in_decades": 1.2}, {"celsius": 400, "log10_per_second": {"r²SCAN+rVV10": 7.5, "CCSD(T) on a cluster": 7.0, "HSE06-D3(BJ)": 7.6, "rev-vdW-DF2": 8.0, "RPBE": null, "ωB97M-V on a cluster": 7.4}, "spread_in_decades": 1.0}]}, {"of": "Backwards from the path's end over the saddle. The molecule can desorb instead, so this doesn't rank gases by how readily they react.", "rates": [{"celsius": 100, "log10_per_second": {"r²SCAN+rVV10": -2.0, "CCSD(T) on a cluster": -4.3, "HSE06-D3(BJ)": -2.0, "rev-vdW-DF2": -0.6, "RPBE": null, "ωB97M-V on a cluster": -2.7}, "spread_in_decades": 3.7}, {"celsius": 200, "log10_per_second": {"r²SCAN+rVV10": 0.9, "CCSD(T) on a cluster": null, "HSE06-D3(BJ)": 0.9, "rev-vdW-DF2": 2.0, "RPBE": null, "ωB97M-V on a cluster": 0.4}}, {"celsius": 300, "log10_per_second": {"r²SCAN+rVV10": 2.8, "CCSD(T) on a cluster": null, "HSE06-D3(BJ)": 2.7, "rev-vdW-DF2": null, "RPBE": null, "ωB97M-V on a cluster": null}}]}]}, "notes": ["A separate search over sites and conformers found no product of this equation alone that lies more than 0.05 eV below this path's.", "HSE06-D3(BJ)'s exact exchange is on VASP's coarser grid (PRECFOCK = Fast). "], "states": {"about": "All of these are r²SCAN+rVV10's, unless a key names another method. An atom's number is its place in the cell, and a bonded neighbour is any atom within about 1.3 times the sum of the covalent radii, which at a saddle can be a mere contact. Energies count from the surface before the step, with any arriving gas far away. An imaginary wavenumber is from DFT's curvature along a direction that the optimiser's model gave, so its size is roughly a lower limit. Stiff vibrations are the harmonic ones above 1300 cm⁻¹, of the atoms around the reacting bonds alone. A slab's gap and edges are those of the whole thin slab at its k-points, surface states and underside included, so they aren't the material's own. Those points omit Γ, so they can overstate even the slab's gap, and serve only to compare states. Where a molecule has no bound empty level, its LUMO is a state of its box. The dipole is the whole cell's, and is positive where its positive end is on top. Bader's charges are left out where their basins were doubtful, and on a slab with covalent bonds between like atoms, where their signs can mislead. Hirshfeld's are on another scale, and are usually several times smaller. ", "in_order": [{"state": "the surface before the step", "is": "a minimum", "lengths_Å": {"O83–H84": 0.96}, "stiff_vibrations_per_cm": [3788], "bonded_neighbours_Å": {"O83": "H84 0.96, Si56 1.67", "H84": "O83 0.96"}, "hirshfeld_charges_e": {"O83": -0.3, "H84": 0.17}, "gap_eV": {"r²SCAN+rVV10": 1.55, "HSE06-D3(BJ)": 1.99}, "band_edges_from_the_vacuum_eV": {"r²SCAN+rVV10": {"highest_filled": -4.94, "lowest_empty": -3.39}, "HSE06-D3(BJ)": {"highest_filled": -5.25, "lowest_empty": -3.26}}, "dipole_e_Å": 0.22}, {"state": "the arriving gas", "is": "a molecule of SiCl₄", "lengths_Å": {"Si85–Cl87": 2.02}, "bonded_neighbours_Å": {"Si85": "Cl87 2.02, Cl89 2.02, Cl88 2.02, Cl86 2.02", "Cl87": "Si85 2.02"}, "hirshfeld_charges_e": {"Si85": 0.34, "Cl87": -0.09}, "homo_lumo_gap_eV": {"r²SCAN+rVV10": 7.12, "HSE06-D3(BJ)": 7.92}}, {"state": "the adsorbed complex", "is": "a minimum off the path, the lowest that was found with the gas whole, which may lie at another site", "energy_eV": -0.37, "lengths_Å": {"Si85–Cl87": 2.02, "Cl86–H82": 2.42, "Si85–O83": 3.29}, "stiff_vibrations_per_cm": [3722], "bonded_neighbours_Å": {"H82": "O81 0.97", "O83": "H84 0.97, Si56 1.66", "Si85": "Cl87 2.02, Cl89 2.02, Cl88 2.02, Cl86 2.04", "Cl86": "Si85 2.04", "Cl87": "Si85 2.02"}, "hirshfeld_charges_e": {"H82": 0.11, "O83": -0.3, "Si85": 0.36, "Cl86": -0.04, "Cl87": -0.03}, "gap_eV": {"r²SCAN+rVV10": 1.55, "HSE06-D3(BJ)": 2.0}, "dipole_e_Å": 0.2}, {"state": "the path's start", "is": "a minimum", "energy_eV": -0.01, "lengths_Å": {"H84–Cl87": 2.47, "Si85–O83": 1.77, "O83–H84": 1.01, "Si85–Cl87": 2.15}}, {"state": "the saddle", "is": "a saddle", "energy_eV": 0.2, "lengths_Å": {"H84–Cl87": 1.89, "Si85–O83": 1.74, "O83–H84": 1.01, "Si85–Cl87": 2.48}, "angles_deg": {"O83–H84–Cl87": 128, "Si85–Cl87–H84": 57, "H84–O83–Si85": 100, "Cl87–Si85–O83": 75}, "stiff_vibrations_per_cm": [2883], "bonded_neighbours_Å": {"O83": "H84 1.01, Si85 1.74, Si56 1.80", "H84": "O83 1.01", "Si85": "O83 1.74, Cl88 2.02, Cl86 2.03, Cl89 2.14, Cl87 2.48", "Cl87": "Si85 2.48"}, "hirshfeld_charges_e": {"O83": -0.19, "H84": 0.11, "Si85": 0.39, "Cl87": -0.18}, "gap_eV": {"r²SCAN+rVV10": 1.55, "HSE06-D3(BJ)": 1.99}, "dipole_e_Å": -0.32}, {"state": "the path's end", "is": "a minimum", "energy_eV": -0.77, "lengths_Å": {"H84–Cl87": 1.3, "Si85–O83": 1.61, "O83–H84": 1.84, "Si85–Cl87": 3.77}, "stiff_vibrations_per_cm": [2626], "bonded_neighbours_Å": {"O83": "Si85 1.61, Si56 1.71", "H84": "Cl87 1.30", "Si85": "O83 1.61, Cl88 2.01, Cl86 2.03, Cl89 2.04", "Cl87": "H84 1.30"}, "hirshfeld_charges_e": {"O83": -0.28, "H84": 0.07, "Si85": 0.4, "Cl87": -0.02}, "gap_eV": {"r²SCAN+rVV10": 1.55, "HSE06-D3(BJ)": 1.99}, "dipole_e_Å": 0.04}, {"state": "the surface after the step", "is": "a minimum", "lengths_Å": {"Si85–O83": 1.59}, "bonded_neighbours_Å": {"O83": "Si85 1.59, Si56 1.67", "Si85": "O83 1.59, Cl88 2.01, Cl86 2.03, Cl89 2.05"}, "hirshfeld_charges_e": {"O83": -0.3, "Si85": 0.41}, "gap_eV": {"r²SCAN+rVV10": 1.56, "HSE06-D3(BJ)": 2.0}, "band_edges_from_the_vacuum_eV": {"r²SCAN+rVV10": {"highest_filled": -5.14, "lowest_empty": -3.59}, "HSE06-D3(BJ)": {"highest_filled": -5.44, "lowest_empty": -3.45}}, "dipole_e_Å": 0.08}, {"state": "the leaving gas", "is": "a molecule of HCl", "lengths_Å": {"H84–Cl87": 1.28}, "stiff_vibrations_per_cm": [2972], "bonded_neighbours_Å": {"H84": "Cl87 1.28", "Cl87": "H84 1.28"}, "hirshfeld_charges_e": {"H84": 0.11, "Cl87": -0.11}, "homo_lumo_gap_eV": {"r²SCAN+rVV10": 7.8, "HSE06-D3(BJ)": 8.31}}]}, "structures": {"about": "Positions in Å of the reacting groups and the atoms that hold them, with the vacuum along +z. The slab is periodic in its plane, so two bonded atoms may be printed a cell apart. The minima and saddles are r²SCAN+rVV10's.", "the path's start": "Si56 11.49 2.21 14.88; O83 11.39 3.07 16.47; H84 11.94 3.92 16.49; Si85 10.36 2.86 17.88; Cl86 8.34 2.78 17.45; Cl87 10.43 5.00 18.12; Cl88 11.05 2.49 19.78; Cl89 10.59 0.66 17.40", "the saddle": "Si56 11.43 2.18 14.79; O83 11.07 2.97 16.36; H84 11.09 3.98 16.33; Si85 10.58 2.72 18.01; Cl86 8.58 2.89 18.37; Cl87 10.72 5.19 17.74; Cl88 11.91 2.85 19.53; Cl89 10.67 0.61 17.74", "the path's end": "Si56 11.43 2.18 14.92; O83 11.09 2.66 16.52; H84 11.03 4.48 16.79; Si85 10.58 2.07 17.93; Cl86 8.62 2.52 18.15; Cl87 10.87 5.73 17.09; Cl88 11.65 2.88 19.43; Cl89 10.78 0.05 17.98"}, "run_times": ["search for the step's paths with the learned potential PET-MAD and D3(BJ) (89 atoms): 2,846 s on 16 vCPUs (AMD EPYC).", "first guesses at the step's saddles with the learned potential PET-MAD and D3(BJ) (89 atoms): 371 s on 16 vCPUs (AMD EPYC).", "searches for saddles and their ends with a learned potential, and not DFT, 3 runs (89 atoms): 15 to 99 s each on one shared H100.", "relaxations with a learned potential, and not DFT, 2 runs (87 to 89 atoms): 20 to 21 s each on one shared H100.", "checks of the proposed structures with the learned potential PET-MAD and D3(BJ), 2 runs (89 atoms): 28 to 542 s each on 8 vCPUs (AMD EPYC, Intel Xeon).", "search for the lowest product with the learned potential PET-MAD and D3(BJ) (89 atoms): 298 s on 16 vCPUs (AMD EPYC).", "single points of a molecule or a capped cluster in HSE06-D3(BJ), ωB97M-V, r²SCAN+rVV10, in a triple-zeta basis, in PySCF, 7 runs (2 to 11 atoms): 9 to 90 s each on 8 vCPUs (AMD EPYC, Intel Xeon).", "CCSD(T) of a molecule or a capped cluster in a triple-zeta basis, with MP2 in a quadruple-zeta one, in PySCF, 4 runs (2 to 9 atoms): 6 to 97 s each on 8 vCPUs (AMD EPYC, Intel Xeon).", "CCSD(T) of a molecule or a capped cluster in a triple-zeta basis, with MP2 in a quadruple-zeta one, in PySCF, 3 runs (11 atoms): 150 to 411 s each on 16 vCPUs (AMD EPYC)."]}